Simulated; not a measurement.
{"formula": "Y2CoPd", "space_group": "P4/mmm", "property": "magnetic moments under pressure", "method": {"name": "r²SCAN, from cells of slightly less and more volume with the shape and atoms relaxed, at 0 K", "program": "dft", "known_error": "In our tests of r²SCAN on three strongly magnetic metals, the net moment's fall with pressure was within 12% of the measured one in two of them, but three times too small in YFe₂, and in 29 crystals whose d ln m/d ln V was 1 or more, another meta-GGA found no magnetic order in half, and typically differed by a factor of two in the rest."}, "notes": ["The remaining notes are on the crystal's structure and ground state.", "r²SCAN puts the magnetic metals Cr, Fe and Co too low in energy beside many of their compounds, so one that has been made can seem unstable, most of all where that element is among its competing phases.", "r²SCAN can give a metal moments that are too large, or that the real one lacks, and can choose the wrong order."], "structure": {"cell": {"a": 3.456, "c": 6.86}, "sites": [["Y", "2g", 0, 0, 0.2416], ["Co", "1c", 0.5, 0.5, 0], ["Pd", "1d", 0.5, 0.5, 0.5]], "relaxed_in": "r²SCAN", "starting_structure": "a calculated one from the Alexandria database"}, "values": {"log_moment_slope_with_log_volume": 1.15, "hydrostatic_bulk_modulus_GPa": 86.3}, "ground_state": {"method": "r²SCAN", "program": "dft", "energy_above_hull_meV_per_atom": 5, "magnetic_order": "ferromagnetic"}, "notes_on_the_results": {"notes": ["With 2% less and more volume (steps of 0.02 in ln V), and the shape and atoms relaxed, in the same magnetic order, the pressure changes by +1.80 and −1.66 GPa, which is a bulk modulus of 86.3 GPa. Each 1% of volume changes a by 0.33% and c by 0.34%.", "The integral of the spin density's size, which is 0.60 μB per atom, changes by −2.33% when squeezed and by +2.28% when stretched, so d ln m/d ln V is 1.15. The net moment doesn't change."]}, "run_times": {"this_property": ["r²SCAN relaxation in a fixed cell, 5 runs (4 atoms, 2,560 k-points, spin-polarised): from 10 s (2 steps) to 44 s (3 steps) on 16 vCPUs, summing to 1.7 min."]}}